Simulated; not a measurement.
{"formula": "ZnO", "crystal": "ZnO", "space_group": "P6_3mc", "property": "how much a point defect lowers the lattice thermal conductivity", "of": {"defect": "Cu between the atoms", "charge": 1, "unpaired_electrons": 0, "masses_amu": {"Cu": 63.5}, "1e20_per_cm3_as_percent_of_the_atoms": 0.12}, "series": ["Defects between the atoms in ZnO, at a charge of +1, as scatterers of heat", "Cu between the atoms in ZnO, at each charge, as a scatterer of heat", "Cu between the atoms in different crystals, at a charge of +1, as a scatterer of heat"], "method": {"programs": "VASP 6.6.1 for the forces, phono3py 4.13 for three-phonon scattering and the Boltzmann equation, FourPhonon 1.3 for four-phonon scattering, and our own scripts for the sum over the three lowest branches, isotope scattering (by Tamura's formula), relaxations, force constants and T-matrix", "steps": ["The defect's spin and starting structure were taken from a separate search of ours in VASP, among several structures. By that search's energies in r²SCAN, set against HSE06's band edges, this is its stable charge for Fermi levels from 0.5 to 2.51 eV above the valence-band top, in a gap of 2.54 eV.", "It was relaxed in r²SCAN in supercells of 72 and 192 sites, and from r²SCAN's structure in HSE06 and in PBEsol in 72, each at that method's own lattice constants, in a uniform background charge. Since one k-point can distort a defect in the small supercell, r²SCAN relaxed it there with 3 symmetric ones, and the force that one alone then leaves was taken out of the other two methods' relaxations. Its distances and stretching constants are given for the large supercell in r²SCAN, and for the small one in the other two.", "In each of those, force constants were calculated for the guest and its first neighbours, and for any far-moved or spin-bearing atoms and their neighbours, by moves of ±0.02 Å, with symmetry used for equivalent atoms. In r²SCAN's small supercell that was done for the nearest 19 atoms, out to about the second neighbours, and every method takes the outer ones' part from there. HSE06 and PBEsol take the change from the small supercell to the large one from r²SCAN. Further out, to about 9 Å, the change in the force constants comes from the defect's strain and the pure crystal's third-order constants.", "Each phonon's rate of scattering is the T-matrix's, which holds to all orders for one defect in an endless crystal (after Mingo and others, 2010). It's averaged over the defect's orientations, multiplied by the concentration, and added to the phonon's other rates. A rate that is given for a frequency is a weighted mean over the phonons within about 12% of it, each scaled to it as the fourth power (or within about 20% and as the square, for the pure crystal's). So near a sharp resonance it can be far from the rate at that very frequency. Mass and bonds interfere, so their separate parts don't add up to the whole. A resonance here is a frequency at which one scattering channel's phase shift rises through an odd multiple of π/2, where that channel scatters as strongly as it can. It may be sharp or very broad, and is counted only if the shift goes on by at least 0.1π before it falls back. The shifts are found with the crystal's spectrum smoothed over about 0.2% of its highest frequency, so a resonance that needs a sharper feature of that spectrum, such as a flat band's edge, isn't counted. In 200 tests on coarser grids of frequencies and wavevectors, 96% gave the same result within 3%. In the others the lowest resonance moved by up to 60%, or was found on only one grid.", "The pure crystal was relaxed in each method, at 0 K and with no thermal expansion. HSE06's was relaxed in r²SCAN with the hybrid's change in the forces and stress added, as found in a supercell of 72 atoms.", "Its harmonic force constants come from moving each atom by ±0.02 Å, in r²SCAN in a supercell of 192 atoms. HSE06's and PBEsol's are those, plus the method's own difference from r²SCAN in 72 atoms. Each supercell has one k-point, away from Γ, and a cutoff of 420 eV. The dipoles' long-range part has VASP's Born charges in PBEsol, and the electronic permittivity in r²SCAN from our DFT code. It's multiplied by 1.09 in HSE06 and 0.88 in PBEsol, as fitted to their distant force constants.", "Its third- and fourth-order constants were fitted to the forces in small, randomly shaken supercells, in r²SCAN and in PBEsol. HSE06 has no fit of its own. It takes r²SCAN's, with the third order multiplied by 0.94, the ratio of the two methods' cubic forces in one shaken supercell.", "The conductivity is the lattice's alone, with three-phonon, four-phonon and natural isotope scattering, and is a mean over directions unless one is named. Relaxation times were summed over a mesh of 10,625 wavevectors, except in the three lowest branches, which our own script summed over 6,000 distinct ones that crowd towards Γ. There the three- and four-phonon rates are interpolated, with the three-phonon ones near Γ calculated on meshes two and four times as fine. For longer waves than were calculated, both are taken to fall as the square of the frequency. What the full solution of the Boltzmann equation adds to the relaxation times' result was taken from a mesh of 2,025 wavevectors, and the tunnelling between branches was added."], "known_error": "This method missed our pass mark against measurements at 300 K. For 11 impurities that give few free carriers, r²SCAN's added thermal resistivity is typically off by a factor of 1.6, either way, where the mark was 1.5. The worst three are off by 2.5 to 3, and the conductivity itself typically by 22%. Of 21 pairs of their samples that differ clearly, 15 are in the right order. A twelfth impurity gave no result. No oxide or interstitial is in that check. It's much worse for dopants that give free carriers. For five in Si, 3C-SiC and GaN, the measured added resistivity is typically four times r²SCAN's, and can be far more, probably because the carriers' own scattering is left out. So these values aren't those of a crystal with that many free carriers. The change in the force constants is cut off beyond the nearest atoms, in every method alike. Against r²SCAN's own forces for a frozen sound wave, on ten dopants, that put the bonds' part of the scattering off by about 10% in the middle of the acoustic band, and by a typical factor of 1.5 (2.7 at worst) at the lowest frequencies tested, either way. Against published calculations of 12 defects, r²SCAN's added resistivity is within 40% for nine. For three shallow dopants it's about two to four times smaller than theirs, which we haven't explained."}, "results": {"r²SCAN": {"mean_conductivity_at_300_K_without_free_carriers_W_per_m_K": {"pure": 45.6, "1e17 per cm³": 45.5, "1e18 per cm³": 44.8, "1e19 per cm³": 40.1, "1e20 per cm³": 24.9, "1e21 per cm³": 9.39}, "defects_per_cm3_that_lower_it_by": {"a tenth": 7.8e+18, "half": 1.3e+20}, "with_1e20_defects_per_cm3": {"fall_at_300_K_percent": 45, "added_thermal_resistivity_at_300_K_m_K_per_kW": 18, "conductivity_at_300_K_with_part_of_the_scattering_W_per_m_K": {"the change of the bonds alone, as if the guest had no mass": 26.0}, "other_conductivities_W_per_m_K": {"across c, at 300 K": {"pure": 44.1, "with_defects": 24.0}, "along c, at 300 K": {"pure": 48.6, "with_defects": 26.7}, "at 200 K": {"pure": 77.9, "with_defects": 34.2}, "at 400 K": {"pure": 31.5, "with_defects": 19.6}, "at 600 K": {"pure": 18.9, "with_defects": 13.6}, "with boundaries that limit free paths to 20 nm, at 300 K": {"pure": 11.0, "with_defects": 8.65}, "with boundaries that limit free paths to 100 nm, at 300 K": {"pure": 22.2, "with_defects": 14.3}, "with boundaries that limit free paths to 1000 nm, at 300 K": {"pure": 36.3, "with_defects": 20.0}}, "below_which_half_of_the_heat_is_carried_by_relaxation_times_at_300_K": {"frequency_THz": {"pure": 2.4}, "free_path_nm": {"pure": 98}}, "mean_scattering_rates_of_phonons_at_300_K_per_ns": {"1.5 THz": {"in_the_pure_crystal": 14}, "2 THz": {"by_the_defects": 67, "in_the_pure_crystal": 22}, "3 THz": {"by_the_defects": 70, "by_their_bonds_alone": 75, "in_the_pure_crystal": 72}, "4 THz": {"by_the_defects": 65, "by_their_bonds_alone": 76, "in_the_pure_crystal": 120}}}, "lowest_resonance": {"frequency_THz": 1.6}, "the_guest's_neighbours": [{"to": "1 O", "distance_Å": 1.8, "stretching_constant_eV_per_Å2": 17.4}, {"to": "1 O", "distance_Å": 1.84, "stretching_constant_eV_per_Å2": 13.9}, {"to": "1 Zn", "distance_Å": 2.27, "stretching_constant_eV_per_Å2": 7.2}, {"to": "1 Zn", "distance_Å": 2.4, "stretching_constant_eV_per_Å2": 4.3}], "principal_stiffnesses_against_moving_that_atom_alone_eV_per_Å2": {"Cu": [2.3, 10.6, 33.8]}}, "HSE06": {"mean_conductivity_at_300_K_without_free_carriers_W_per_m_K": {"pure": 51.5, "1e17 per cm³": 51.5, "1e18 per cm³": 50.9, "1e19 per cm³": 46.4, "1e20 per cm³": 30.6, "1e21 per cm³": 12.6}, "defects_per_cm3_that_lower_it_by": {"a tenth": 1e+19, "half": 1.7e+20}, "with_1e20_defects_per_cm3": {"fall_at_300_K_percent": 41, "added_thermal_resistivity_at_300_K_m_K_per_kW": 13, "conductivity_at_300_K_with_part_of_the_scattering_W_per_m_K": {"the change of the bonds alone, as if the guest had no mass": 33.5}, "other_conductivities_W_per_m_K": {"across c, at 300 K": {"pure": 50.4, "with_defects": 29.9}, "along c, at 300 K": {"pure": 53.7, "with_defects": 32.0}, "at 200 K": {"pure": 88.8, "with_defects": 43.9}, "at 400 K": {"pure": 35.4, "with_defects": 23.4}, "at 600 K": {"pure": 21.1, "with_defects": 15.8}, "with boundaries that limit free paths to 20 nm, at 300 K": {"pure": 11.0, "with_defects": 8.67}, "with boundaries that limit free paths to 100 nm, at 300 K": {"pure": 22.6, "with_defects": 14.9}, "with boundaries that limit free paths to 1000 nm, at 300 K": {"pure": 39.1, "with_defects": 22.7}}, "below_which_half_of_the_heat_is_carried_by_relaxation_times_at_300_K": {"frequency_THz": {"pure": 2.3}, "free_path_nm": {"pure": 140}}, "mean_scattering_rates_of_phonons_at_300_K_per_ns": {"1.5 THz": {"in_the_pure_crystal": 11}, "2 THz": {"by_the_defects": 69, "by_their_bonds_alone": 20, "in_the_pure_crystal": 18}, "3 THz": {"by_the_defects": 75, "by_their_bonds_alone": 79, "in_the_pure_crystal": 66}, "4 THz": {"by_the_defects": 68, "by_their_bonds_alone": 79, "in_the_pure_crystal": 130}}}, "lowest_resonance": {"frequency_THz": 2.0}, "the_guest's_neighbours": [{"to": "1 O", "distance_Å": 1.8, "stretching_constant_eV_per_Å2": 16.7}, {"to": "1 O", "distance_Å": 1.85, "stretching_constant_eV_per_Å2": 12.9}, {"to": "1 Zn", "distance_Å": 2.29, "stretching_constant_eV_per_Å2": 6.9}, {"to": "1 Zn", "distance_Å": 2.4, "stretching_constant_eV_per_Å2": 4.5}], "principal_stiffnesses_against_moving_that_atom_alone_eV_per_Å2": {"Cu": [2.4, 10.3, 33.3]}}, "PBEsol": {"mean_conductivity_at_300_K_without_free_carriers_W_per_m_K": {"pure": 44.0, "1e17 per cm³": 43.9, "1e18 per cm³": 43.2, "1e19 per cm³": 38.6, "1e20 per cm³": 24.3, "1e21 per cm³": 9.43}, "defects_per_cm3_that_lower_it_by": {"a tenth": 7.8e+18, "half": 1.4e+20}, "with_1e20_defects_per_cm3": {"fall_at_300_K_percent": 45, "added_thermal_resistivity_at_300_K_m_K_per_kW": 18, "conductivity_at_300_K_with_part_of_the_scattering_W_per_m_K": {"the change of the bonds alone, as if the guest had no mass": 25.5}, "other_conductivities_W_per_m_K": {"across c, at 300 K": {"pure": 42.8, "with_defects": 23.5}, "along c, at 300 K": {"pure": 46.3, "with_defects": 25.8}, "at 200 K": {"pure": 75.2, "with_defects": 33.7}, "at 400 K": {"pure": 30.4, "with_defects": 19.0}, "at 600 K": {"pure": 17.9, "with_defects": 13.0}, "with boundaries that limit free paths to 20 nm, at 300 K": {"pure": 10.4, "with_defects": 8.15}, "with boundaries that limit free paths to 100 nm, at 300 K": {"pure": 20.8, "with_defects": 13.6}, "with boundaries that limit free paths to 1000 nm, at 300 K": {"pure": 34.5, "with_defects": 19.2}}, "below_which_half_of_the_heat_is_carried_by_relaxation_times_at_300_K": {"frequency_THz": {"pure": 2.2}, "free_path_nm": {"pure": 110}}, "mean_scattering_rates_of_phonons_at_300_K_per_ns": {"1.5 THz": {"in_the_pure_crystal": 13}, "2 THz": {"by_the_defects": 59, "by_their_bonds_alone": 31, "in_the_pure_crystal": 22}, "3 THz": {"by_the_defects": 66, "by_their_bonds_alone": 70, "in_the_pure_crystal": 77}, "4 THz": {"by_the_defects": 61, "by_their_bonds_alone": 71, "in_the_pure_crystal": 120}}}, "lowest_resonance": {"frequency_THz": 1.6}, "the_guest's_neighbours": [{"to": "1 O", "distance_Å": 1.8, "stretching_constant_eV_per_Å2": 16.3}, {"to": "1 O", "distance_Å": 1.84, "stretching_constant_eV_per_Å2": 12.9}, {"to": "1 Zn", "distance_Å": 2.28, "stretching_constant_eV_per_Å2": 7.1}, {"to": "1 Zn", "distance_Å": 2.4, "stretching_constant_eV_per_Å2": 4.3}], "principal_stiffnesses_against_moving_that_atom_alone_eV_per_Å2": {"Cu": [2.2, 10.3, 32.8]}}}, "structure": {"host": {"cell_in_Å": {"r²SCAN": {"a": 3.241, "c": 5.22}, "HSE06": {"a": 3.255, "c": 5.244}, "PBEsol": {"a": 3.236, "c": 5.225}}, "sites_in_r²SCAN": [["Zn", "2b", 0.3333, 0.6667, -0.0003], ["O", "2b", 0.3333, 0.6667, 0.3793]], "starting_structure": "a measured one from the Crystallography Open Database"}, "the_guest's_place_in_r²SCAN_as_fractions_of_the_cell": [0.496, 0.504, 0.161], "nearby_atoms_in_r²SCAN_in_Å_from_the_guest_with_x_along_a_and_y_in_the_plane_of_a_and_b": [["Cu", 0.0, 0.0, 0.0], ["O", -0.73, 0.42, 1.59], ["O", 0.85, -0.49, -1.55], ["Zn", -1.11, 0.64, -1.87], ["Zn", 1.03, -0.6, 2.08], ["Zn", 0.84, -2.41, -0.82], ["Zn", 2.51, 0.48, -0.82], ["O", 0.87, -2.36, 1.18], ["O", 2.48, 0.42, 1.18], ["Zn", -0.78, 2.37, 1.85], ["Zn", -2.44, -0.51, 1.85], ["O", -0.82, 2.5, -1.65], ["O", -2.57, -0.54, -1.65], ["Zn", 0.82, 3.25, -0.84], ["Zn", -2.41, -2.34, -0.84], ["O", 0.83, 3.24, 1.13]]}, "notes": {"on all the methods": ["These values are for this defect alone, spread at random, with no clusters or precipitates. The higher concentrations may be far more than the crystal can dissolve.", "A charged defect comes with free carriers or with other defects that balance its charge, and their own scattering is left out, as is any heat that carriers conduct. For a shallow dopant, the free carriers can scatter more than the dopant does.", "The charge's pull on the ions is included only within the supercell. In 16 tests in r²SCAN, carrying it on to 11 Å by Coulomb's law typically raised the added resistivity by about 10% (from −4 to +21%), so it's probably a little low here, unless other charges screen that pull. The rates at the lowest frequencies typically rose by half, and at most nearly threefold, while some others fell. In 56 more tests it moved the lowest resonance by over 10% in about a tenth, and at most by a factor of two.", "Spin–orbit coupling is left out.", "In r²SCAN, the added resistivity at 1e20 per cm³ changes by 4.2% without the finest mesh of wavevectors, by relaxation times, and by 0.4% if the second neighbours' own force constants come from the strain alone.", "The pure crystal's own force constants and scattering rates were calculated once beforehand, in 715 core-hours, which the runs below leave out.", "VASP prints its BRMIX warning once in a charged cell's first, rough run, since that starts from neutral atoms' density. That one is harmless."]}, "run_times": ["r²SCAN relaxation in VASP, 5 runs (73 to 193 atoms): 1,229 to 5,754 s each on 32 vCPUs (AMD EPYC, Intel Xeon).", "r²SCAN relaxation in VASP (73 atoms): 997 s on 16 vCPUs (AMD EPYC).", "r²SCAN force constants in VASP, 4 runs (73 atoms): 2,578 to 3,087 s each on 16 vCPUs (AMD EPYC, Intel Xeon).", "the change in the force constants, and the supercell's stability, 8 runs: 1 to 3 s each on 4 vCPUs (AMD EPYC, Intel Xeon).", "r²SCAN force constants in VASP, 10 runs (193 atoms): 3,414 to 5,921 s each on 32 vCPUs (AMD EPYC, Intel Xeon).", "the T-matrix, and the Boltzmann equation in phono3py, 3 runs: 178 to 202 s each on 16 vCPUs (Intel Xeon).", "the scattering's phase shifts, for any resonances, 3 runs: 57 to 61 s each on 16 vCPUs (AMD EPYC, Intel Xeon).", "HSE06 relaxation in VASP (73 atoms): 995 s on 32 vCPUs (AMD EPYC).", "HSE06 force constants in VASP, 10 runs (73 atoms): 1,376 to 2,362 s each on 32 vCPUs (AMD EPYC, Intel Xeon).", "PBEsol relaxation in VASP (73 atoms): 325 s on 16 vCPUs (Intel Xeon).", "PBEsol force constants in VASP (73 atoms): 3,248 s on 16 vCPUs (AMD EPYC)."]}